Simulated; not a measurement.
{"formula": "Ba4Hf3TiO12", "space_group": "Amm2", "property": "spontaneous polarisation and its reversal", "method": {"name": "r²SCAN, by the Berry phase along a path from a relaxed non-polar structure, at 0 K", "program": "The DFT code, with our own scripts for that structure, the path, the branch and the barrier", "known_error": "In our tests on 22 ferroelectric phases, the polarisation at 0 K was typically 28% from the one measured at finite temperature and usually too high, by half or more in all five with barriers under 5 meV per atom. At worst it was 6.6 times the measured one in SrBi₂Ta₂O₉ and 3.5 times in Sn₂P₂S₆, or 1.9 and 2.3 times other published values, which we took up only after seeing those misses. No measurement tests the barrier or the field."}, "notes": ["The polarisation is the change from the reference, a non-polar structure halfway to the reversed crystal, on the one branch that the Berry phase follows over 5 points of a path from there to the crystal, which are interpolated and not relaxed. It is the charge that this route carries, and one that moves other atoms, or turns whole molecules, can give another size or the opposite sign.", "The reference was relaxed with its symmetry held, and is given with its own axes, origin and order of sites.", "The shifts of the crystal's sites run from the reference to the crystal, and are measured from the mean of the O atoms.", "The reference is the top of the path. Another route could be easier.", "The ideal field comes from the path's steepest slope of the energy against the polarisation, with the whole crystal turning over at once. Real crystals switch at far lower fields, by moving the walls between domains, if they don't break down first.", "References were sought only in the crystal's primitive cell. An antipolar order that needs a larger cell wasn't tried, and could lie far lower, even below the crystal.", "The values leave out spin–orbit coupling.", "The remaining notes are on the crystal's structure and ground state.", "In a wide-gap oxide of Ti, V, Nb, Ta, Mo or W, the gap in r²SCAN is typically 0 to 15% below the measured edge of absorption, by our tests."], "caution": "Some of these results are doubtful; see the notes after them.", "structure": {"cell": {"a": 16.438, "b": 5.881, "c": 5.898}, "sites": [["Ba", "4c", 0.1272, 0, 0], ["Ba", "4c", 0.3808, 0, 0.0103], ["Hf", "2a", 0, 0, 0.4995], ["Hf", "4c", 0.2543, 0, 0.501], ["Ti", "2b", 0.5, 0, 0.5349], ["O", "4c", 0.1273, 0, 0.4989], ["O", "4c", 0.3822, 0, 0.4903], ["O", "4d", 0, 0.2501, 0.2495], ["O", "4e", 0.5, 0.2382, 0.7372], ["O", "8f", 0.2539, 0.2497, 0.7497]], "relaxed_in": "r²SCAN", "starting_structure": "a guess, made by putting other elements into another crystal's structure, and relaxing or resizing it with learned potentials"}, "values": {"spontaneous_polarisation_μC_per_cm2": 14.4, "switching_barrier_upper_bound_meV_per_atom": 8.3, "polar_well_depth_upper_bound_meV_per_atom": 8.3, "ideal_switching_field_upper_bound_MV_per_cm": 10.1, "its_components_along_the_axes_μC_per_cm2": {"c": 14.4}, "quanta_between_branches_μC_per_cm2": {"c": 33.1}, "shifts_along_the_polarisation_Å": {"Ba1": 0.02, "Ba2": 0.08, "Hf1": 0.02, "Hf2": 0.03, "Ti": 0.23, "O1": 0.02, "O2": -0.03, "O3": 0.02, "O4": -0.05, "O5": 0.02}, "reference_band_gap_eV": 2.25, "reference_energy_above_the_crystal_meV_per_atom": 8.3, "reference_structure": {"space_group": "P4/mmm", "cell": {"a": 4.143, "c": 16.479}, "sites": [["Ba", "2g", 0, 0, 0.1274], ["Ba", "2g", 0, 0, 0.3822], ["Hf", "1c", 0.5, 0.5, 0], ["Hf", "2h", 0.5, 0.5, 0.2541], ["Ti", "1d", 0.5, 0.5, 0.5], ["O", "2e", 0, 0.5, 0.5], ["O", "2f", 0, 0.5, 0], ["O", "2h", 0.5, 0.5, 0.1273], ["O", "2h", 0.5, 0.5, 0.3825], ["O", "4i", 0, 0.5, 0.254]]}}, "ground_state": {"method": "r²SCAN", "program": "dft", "energy_above_hull_meV_per_atom": 2, "magnetic_order": "none"}, "notes_on_the_results": {"notes": ["The path has a gap at every point that was calculated.", "The search went on to far references, which take a large shear, or a shift of over 1.2 Å for some atom or 0.56 Å as a root mean square, but any that DFT was given couldn't be relaxed, or changed too far as it relaxed."]}, "run_times": {"this_property": ["r²SCAN relaxation (20 atoms, 32 k-points, 8 steps): 41 s on 4 vCPUs (AMD EPYC).", "r²SCAN relaxation, 2 runs (20 atoms): 28 s (40 k-points, 8 steps) and 77 s (32 k-points, 22 steps) on 16 vCPUs (AMD EPYC).", "r²SCAN single point (20 atoms, 243 k-points): 26 s on 4 vCPUs (AMD EPYC).", "r²SCAN single point (20 atoms, 144 k-points): 21 s on 16 vCPUs (AMD EPYC).", "r²SCAN single point with band energies (20 atoms, 32 k-points, bands at 44 k-points): 11 s on 16 vCPUs (AMD EPYC).", "r²SCAN single point with band energies (20 atoms, 32 k-points, bands at 25 k-points): 20 s on 4 vCPUs (AMD EPYC).", "r²SCAN single point with Berry-phase polarisation, 5 runs (20 atoms, 128 k-points): 27 to 46 s each on 4 vCPUs (AMD EPYC), summing to 3.4 min.", "Together these used 56 vCPU-minutes."]}}